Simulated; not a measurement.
{"formula": "Ba4Ga4SnSe12", "space_group": "P-42_1c", "property": "dielectric response", "method": {"name": "r²SCAN perturbation theory for the field, and r²SCAN+rVV10 finite displacements for the vibrations, at 0 K", "program": "dft", "known_error": "In our tests against measurements, in r²SCAN, electronic permittivities of main-group and closed-shell compounds were typically 4% too high (65 crystals), and static ones under 20 were 4% off (85, mostly measured at room temperature)."}, "notes": ["The indices and the reflectance, at normal incidence, hold well below the gap and above the vibrations, and the polarisability is by Clausius and Mossotti's relation. A single permittivity is a mean over directions, and the single index and the reflectance follow from the mean electronic permittivity. The principal indices are listed lowest first, and the birefringence is their spread.", "Tensors have x along a and y in the plane of a and b, and a Born tensor is that of the atom at its site's listed position, with a row for each direction of the field. An element's sites are numbered in the structure's order.", "The listed frequencies are harmonic, at Γ and transverse, with each degenerate set given once. Stability away from Γ wasn't calculated.", "The static permittivity is for a cell that keeps its shape, so it leaves out any part from a piezoelectric strain.", "The values leave out spin–orbit coupling.", "The remaining notes are on the crystal's structure and ground state.", "The gap in r²SCAN+rVV10 is typically 20 to 30% too narrow, by our tests.", "With spin–orbit coupling a gap in r²SCAN+rVV10 is usually too narrow, so it needn't be nearer the real one than the gap without."], "caution": "The crystal's structure or ground state is in some doubt; see the notes after the results.", "values": {"static_permittivity": 11.4, "electronic_permittivity": 6.0, "ionic_permittivity": 5.38, "refractive_index": 2.45, "principal_refractive_indices": [2.426, 2.426, 2.496], "birefringence": 0.07, "reflectance_below_the_gap": 0.177, "electronic_polarisability_Å3_per_formula_unit": 90.3, "static_permittivity_tensor": [[11.3, 0, 0], [0, 11.3, 0], [0, 0, 11.6]], "electronic_permittivity_tensor": [[5.89, 0, 0], [0, 5.89, 0], [0, 0, 6.23]], "born_charges_e": [{"site": "Ba", "mean": 2.8, "tensor": [[2.82, -0.19, 0.19], [-0.16, 2.79, -0.05], [-0.05, 0.07, 2.8]]}, {"site": "Ga", "mean": 2.5, "tensor": [[2.48, -0.03, 0.29], [-0.11, 2.48, -0.61], [-0.11, 0.41, 2.54]]}, {"site": "Sn", "mean": 3.03, "tensor": [[3.42, 0.48, 0], [-0.48, 3.42, 0], [0, 0, 2.26]]}, {"site": "Se1", "mean": -2.17, "tensor": [[-2.56, -0.52, 0], [-0.6, -1.95, 0.09], [-0.06, -0.07, -2.0]]}, {"site": "Se2", "mean": -1.79, "tensor": [[-1.64, 0.22, 0.03], [0.43, -2.46, 0.23], [0.13, 0.05, -1.25]]}, {"site": "Se3", "mean": -2.11, "tensor": [[-1.73, 0.15, -0.29], [0.03, -1.93, -0.12], [-0.48, 0, -2.66]]}], "infrared_active_frequencies_cm-1": [32, 41, 47, 50, 51, 60, 63, 65, 69, 71, 75, 75, 84, 85, 90, 93, 94, 96, 99, 102, 103, 104, 110, 113, 115, 116, 119, 126, 126, 130, 140, 190, 193, 198, 219, 221, 225, 233, 237, 242, 248, 249, 255, 260, 271, 285], "permittivity_that_each_adds": [0.19, 0.02, 0.02, 0.44, 0.01, 0.04, 0.01, 0.0, 0.0, 0.03, 0.03, 0.01, 0.07, 0.09, 0.03, 0.29, 0.51, 0.01, 0.25, 0.23, 0.02, 0.01, 0.55, 0.51, 0.03, 0.33, 0.09, 0.0, 0.01, 0.28, 0.03, 0.02, 0.0, 0.02, 0.07, 0.23, 0.39, 0.02, 0.02, 0.04, 0.07, 0.0, 0.1, 0.09, 0.16, 0.01], "other_optical_frequencies_cm-1": [33, 35, 37, 47, 50, 52, 58, 62, 65, 67, 73, 77, 78, 81, 83, 89, 92, 93, 98, 101, 102, 108, 111, 113, 113, 118, 122, 125, 125, 137, 140, 184, 194, 200, 204, 205, 221, 229, 244, 248, 253, 259, 259, 259, 263, 276], "highest_polar_longitudinal_frequency_cm-1": 286}, "structure": {"cell": {"a": 13.663, "c": 6.487}, "sites": [["Ba", "8e", 0.0207, 0.3062, 0.4534], ["Ga", "8e", 0.1431, 0.7556, 0.9477], ["Sn", "2a", 0, 0, 0], ["Se", "8e", 0.0138, 0.6417, 0.9559], ["Se", "8e", 0.0919, 0.8947, 0.7422], ["Se", "8e", 0.1961, 0.794, 0.2924]], "relaxed_in": "r²SCAN+rVV10", "starting_structure": "a measured one from the Crystallography Open Database"}, "ground_state": {"method": "r²SCAN+rVV10", "program": "dft", "energy_above_hull_meV_per_atom": 0, "magnetic_order": "none"}, "notes_on_the_results": {"notes": ["Of the 5.38 that the ions add to the mean permittivity, 0.55 comes from the vibration at 110 cm⁻¹ (kinetic energy 55% Se and 36% Ba), 0.51 from that at 94 cm⁻¹ (47% Se, 35% Ba and 17% Ga) and 0.51 from that at 113 cm⁻¹ (58% Se, 28% Ba and 15% Ga). The lowest vibration that adds 0.1 or more is at 32 cm⁻¹ (44% Se, 38% Ba and 12% Ga), and adds 0.19. The polar vibrations' mean frequency, weighted by what each adds and taken over inverse squares, is 85 cm⁻¹.", "The lowest optical vibration's kinetic energy is 44% Se, 38% Ba and 12% Ga, and the highest one's 58% Ga and 41% Se.", "The remaining notes are on the crystal's structure and ground state.", "The ground state's band edges weren't searched for again with spin–orbit coupling, so its gap with that may be too wide."]}, "run_times": {"this_property": ["r²SCAN+rVV10 finite-difference Γ-point phonons with their ground state (42 atoms, 12 k-points): 11 min on 16 vCPUs (Intel Xeon).", "r²SCAN DFPT permittivity and Born charges with their ground state (42 atoms, 12 k-points, further k-points of its own for the field's response): 3.3 min on 16 vCPUs (AMD EPYC).", "Together these used 3.9 vCPU-hours."]}}